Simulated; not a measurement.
{"formula": "Y3MgZn4", "space_group": "R-3m", "property": "surface energy and work function", "of": {"face": "(1 0 -1 1)", "terminations": ["Zn, with Mg at 0.53 Å beneath it as cut", "Y, with Zn at 0.50 Å, Y at 1.03 Å, Zn at 1.55 Å and Y at 2.05 Å beneath it as cut"]}, "method": {"name": "r²SCAN on a slab", "program": "dft", "known_error": "In our r²SCAN tests, work functions were 0.2 eV too low on average and up to 0.7 (37 faces of 16 crystals), and five elements' mean surface energies within 21% of measurement; compounds' are untested."}, "notes": ["The surface stress is rough: in our test on one face of a metal, it went from 0.8 to 1.9 N/m with the mesh and the thickness.", "The cut breaks 22.1 Y–Zn (2.97 to 3.17 Å), 7.4 Mg–Zn (3.02 Å), 7.4 Y–Mg (3.42 Å) and 4.9 Y–Y (3.58 Å) bonds per nm², for the two new faces together.", "The slab's two sides differ, so its energy and stress are their means, and any pair of numbers is in the order of the terminations.", "The slab is bare and stoichiometric. A learned potential (PET-OMat) chose its cut and starting positions, from which r²SCAN relaxed it, with its middle held. A reconstruction may have been missed, and no other thickness was tried."], "structure": {"cell": {"a": 4.915, "c": 24.504}, "sites": [["Y", "3a", 0, 0, 0], ["Y", "6c", 0, 0, 0.2445], ["Mg", "3b", 0, 0, 0.5], ["Zn", "6c", 0, 0, 0.1248], ["Zn", "6c", 0, 0, 0.3741]], "relaxed_in": "r²SCAN", "starting_structure": "a calculated one from the Alexandria database", "slab": {"atoms": 24, "thickness_A": 12.6, "surface_cell": {"a": 4.91, "b": 8.65, "gamma": 106.5}}}, "values": {"mean_surface_energy_J_per_m2": 1.31, "work_function_eV": [3.96, 3.08], "mean_tensile_surface_stress_averaged_over_directions_N_per_m": 0.8, "outer_atoms_move_out_from_slab_middle_A": [{"Zn": -0.12}, {"Y": -0.13}]}, "ground_state": {"method": "r²SCAN", "program": "dft", "energy_above_hull_meV_per_atom": 35, "magnetic_order": "none"}, "notes_on_the_results": {"notes": ["Another cut of this face gives 1.31 J/m², as the mean of its two sides.", "Another cut of this face gives 1.32 J/m²."]}, "run_times": {"this_property": ["The learned potential PET-OMat, first guess at the structure, which DFT may not use (8 atoms): 7 s on 4 vCPUs (AMD EPYC).", "The learned potential PET-OMat, screening and relaxations of candidate slabs, 3 runs (at most 112 atoms): from 33 s (1 face) to 3.7 min (15 faces) on 16 vCPUs (AMD EPYC), summing to 5.3 min.", "r²SCAN relaxation in a fixed cell, 7 runs (cell with vacuum): from 24 s (16 atoms, 64 k-points, 4 steps) to 2.1 min (24 atoms, 64 k-points, 6 steps) on 16 vCPUs (Intel Xeon), summing to 11 min.", "r²SCAN single point, 11 runs: from 15 s (16 atoms, 121 k-points, cell with vacuum) to 4.3 min (48 atoms, 44 k-points, cell with vacuum) on 16 vCPUs (Intel Xeon), summing to 15 min.", "r²SCAN single point (8 atoms, 968 k-points): 60 s on 4 vCPUs (Intel Xeon).", "Together these used 8.5 vCPU-hours.", "These runs were for 7 cuts of its faces together."]}}